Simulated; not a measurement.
{"formula": "Rb4P2Se6·4H2O", "space_group": "Pnnm", "property": "a calculation that gave no result", "of": {"calculation": "Bader's analysis"}, "method": {"name": "Bader's analysis, for the crystal as relaxed in r²SCAN", "program": "dft"}, "notes": ["The remaining notes are on the crystal's structure and ground state.", "The gap in r²SCAN is typically 20 to 30% too narrow, by our tests."], "structure": {"cell": {"a": 9.868, "b": 12.453, "c": 7.573}, "sites": [["Rb", "2a", 0, 0, 0], ["Rb", "2b", 0, 0, 0.5], ["Rb", "4g", 0.1111, 0.3318, 0], ["H", "8h", 0.0561, 0.7626, 0.3089], ["H", "8h", 0.1608, 0.8191, 0.1888], ["P", "4g", 0.3846, 0.9919, 0], ["O", "8h", 0.0752, 0.8308, 0.2515], ["Se", "4g", 0.3518, 0.8166, 0], ["Se", "8h", 0.1893, 0.5685, 0.2602]], "relaxed_in": "r²SCAN", "starting_structure": "a calculated one from the Materials Project"}, "ground_state": {"method": "r²SCAN", "program": "dft", "energy_above_hull_meV_per_atom": 5, "magnetic_order": "none"}, "notes_on_the_results": {"notes": ["The DFT code has no result, since this run didn't finish."]}, "run_times": {"this_calculation": ["r²SCAN single point with Bader charges, stopped by an error, 3 runs (48 atoms, 54 k-points): 11 to 18 min each on 16 vCPUs (AMD EPYC), summing to 44 min."]}}